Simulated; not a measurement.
{"material": "amorphous Sr₀.₈Hf₀.₂O₁.₂ on GaN", "family": "amorphous insulators on GaN and silicon carbide", "design": {"channel": "GaN", "host": "Sr", "guest": "Hf", "share": 0.2, "nitrogen": 0}, "what": "one cell of amorphous Sr₀.₈Hf₀.₂O₁.₂", "formula": "Hf9Sr36O54", "method": "Quenched from the melt with the learned potential PET-MAD, which also gave the vibrations, and relaxed with its cell in r²SCAN (our DFT code). The gap with vibrations is from one snapshot, so its difference from the gap at rest is noisy. A gap is at Γ. It passes over one filled level for every 20 anions, and up to as many empty ones that are spread over fewer than ten atoms. The optical permittivity is from r²SCAN in VASP.", "check_against_measurements": {"summary": "Barriers for holes were compared with 18 photoemission values from three groups, mostly of simple oxides on GaN. A change of insulator within one group's values was 0.63 eV off, against 1.03 eV for predicting no change, but among the metal oxides alone it was hardly better than predicting no change. Barriers for electrons failed the same check (1.6 eV off, no better than no change), and oxynitrides, the interface's own dipole and the other properties are unchecked.", "properties": {"barrier for holes": {"bar": "missed, with an error in a change of 0.63 eV, where 0.5 was allowed and predicting no change gives 1.03", "least_change_taken_as_resolved": "0.65 eV"}}, "failed": {"barrier for electrons": "an error in a change of 1.63 eV, against a bar of 0.50 and 1.60 for predicting no change"}}, "known_limit": "Against 12 measured cases on GaN and SiC, ten of this method's conduction edges were within about 0.8 eV, as often high as low. MgO's was about 3 eV too low, and that of an oxide of Al and Ti 1.5 eV too high. So a change in the barrier for electrons between insulators was no better than predicting none.", "caveats": ["By our own rule, a cell is partly crystallised if its cations' strongest Bragg peak is over half a perfect crystal's. Glassy ones have 0.15 to 0.4 of it, and some lie between.", "The hybrid's gaps of these glasses can miss those of real films by about 2 eV either way. Silica's is 9.9 eV against a measured 8.9 (Afanas'ev and Stesmans, 2000), and MgO's barriers on GaN are 2.3 eV for holes and 0.1 for electrons, against a measured 1.2 and 2.8 (Supardan and colleagues, 2019)."], "quench_ps": 13.8, "partly_crystallised": false, "gap_ev": {"r2scan": 3.098, "hse06": 4.017, "dielectric_dependent_pbe0": 5.175, "dielectric_dependent_pbe0_with_vibrations": 4.917}, "cations": {"Hf": {"anions_around": 5.333, "median_bond_angstrom": 2.055}, "Sr": {"anions_around": 5.472, "median_bond_angstrom": 2.493}}, "largest_force_left_ev_angstrom": 0.118, "structure_from_learned_potential": {"lattice_angstrom": [[12.212, 0.0, 0.0], [0.0, 12.212, 0.0], [0.0, 0.0, 12.212]], "sites_fractional": [["O", 0.2202, 0.3465, 0.574], ["Sr", 0.0872, 0.7397, 0.5392], ["O", 0.3991, 0.0204, 0.0846], ["O", 0.8306, 0.0606, 0.309], ["Sr", 0.5483, 0.1089, 0.9886], ["Sr", 0.8694, 0.6871, 0.3094], ["O", 0.312, 0.3977, 0.3276], ["Sr", 0.4912, 0.4783, 0.8118], ["O", 0.3808, 0.1291, 0.6192], ["O", 0.6112, 0.3199, 0.7787], ["Sr", 0.3772, 0.2666, 0.478], ["O", 0.7962, 0.5371, 0.444], ["Sr", 0.1841, 0.9927, 0.473], ["O", 0.3644, 0.3098, 0.1034], ["O", 0.3623, 0.5391, 0.9978], ["Hf", 0.3855, 0.0116, 0.2432], ["Sr", 0.866, 0.6498, 0.8195], ["Sr", 0.6916, 0.8924, 0.1992], ["O", 0.4444, 0.7448, 0.7678], ["Sr", 0.2147, 0.9843, 0.0155], ["O", 0.0615, 0.6193, 0.2697], ["O", 0.0681, 0.3738, 0.3445], ["Sr", 0.2279, 0.1804, 0.7225], ["Hf", 0.9813, 0.1698, 0.9309], ["O", 0.6541, 0.5488, 0.9161], ["O", 0.5455, 0.0825, 0.7933], ["Sr", 0.189, 0.6409, 0.888], ["O", 0.2177, 0.5747, 0.4632], ["O", 0.0041, 0.5373, 0.941], ["Sr", 0.2154, 0.2422, 0.2273], ["Sr", 0.5128, 0.2765, 0.2212], ["O", 0.7146, 0.013, 0.0289], ["Hf", 0.2243, 0.5036, 0.6336], ["O", 0.7933, 0.0875, 0.5913], ["O", 0.5926, 0.7455, 0.0971], ["O", 0.5463, 0.0136, 0.2973], ["Sr", 0.0214, 0.7018, 0.074], ["O", 0.1827, 0.4376, 0.1498], ["O", 0.5037, 0.479, 0.2191], ["Sr", 0.7097, 0.988, 0.7386], ["Sr", 0.8598, 0.898, 0.9577], ["Hf", 0.0706, 0.3282, 0.5003], ["Hf", 0.3793, 0.7038, 0.6291], ["O", 0.1998, 0.4681, 0.7893], ["O", 0.9008, 0.2777, 0.0306], ["O", 0.9076, 0.3429, 0.5206], ["Sr", 0.8777, 0.9399, 0.4634], ["O", 0.2156, 0.6705, 0.683], ["Sr", 0.4129, 0.9537, 0.7092], ["Sr", 0.7561, 0.2889, 0.6454], ["O", 0.111, 0.2468, 0.8762], ["O", 0.5984, 0.9247, 0.5905], ["O", 0.3228, 0.8414, 0.5554], ["Sr", 0.2661, 0.352, 0.9349], ["O", 0.0075, 0.7668, 0.8915], ["O", 0.2047, 0.7871, 0.0627], ["O", 0.6423, 0.2638, 0.081], ["Sr", 0.989, 0.4376, 0.1015], ["Hf", 0.3536, 0.4705, 0.1465], ["O", 0.8338, 0.5201, 0.1913], ["O", 0.8907, 0.8259, 0.1487], ["O", 0.3843, 0.2936, 0.7903], ["Hf", 0.5025, 0.2141, 0.7096], ["O", 0.2118, 0.0096, 0.2533], ["O", 0.0956, 0.1711, 0.5225], ["Sr", 0.1956, 0.7879, 0.2689], ["O", 0.0524, 0.4804, 0.596], ["Hf", 0.8912, 0.522, 0.5735], ["Sr", 0.5956, 0.7371, 0.8998], ["O", 0.7324, 0.8133, 0.3957], ["Sr", 0.4272, 0.5495, 0.3998], ["O", 0.3814, 0.8495, 0.2781], ["O", 0.2496, 0.0057, 0.8193], ["Sr", 0.6551, 0.5598, 0.1152], ["Sr", 0.6934, 0.7391, 0.5762], ["O", 0.5052, 0.6839, 0.5222], ["Sr", 0.8429, 0.3927, 0.3329], ["O", 0.9047, 0.6806, 0.602], ["Sr", 0.7907, 0.1525, 0.138], ["O", 0.371, 0.1615, 0.3172], ["O", 0.3034, 0.6063, 0.2434], ["O", 0.8843, 0.2454, 0.8023], ["O", 0.5693, 0.2465, 0.5561], ["O", 0.959, 0.0288, 0.8451], ["Sr", 0.008, 0.4064, 0.7972], ["Sr", 0.7398, 0.3561, 0.9236], ["Sr", 0.3978, 0.7417, 0.1124], ["Sr", 0.9636, 0.1087, 0.6623], ["O", 0.0441, 0.9349, 0.6009], ["Hf", 0.1751, 0.512, 0.3133], ["Sr", 0.9973, 0.9805, 0.2253], ["O", 0.3863, 0.5285, 0.6298], ["O", 0.7464, 0.8055, 0.8049], ["O", 0.0476, 0.8585, 0.3803], ["Sr", 0.5103, 0.8524, 0.4264], ["Sr", 0.6466, 0.0799, 0.4622], ["O", 0.0392, 0.0862, 0.0627], ["Sr", 0.097, 0.8929, 0.7784], ["O", 0.8271, 0.4769, 0.7104]]}, "structure_after_r2scan": {"lattice_angstrom": [[12.16, 0.011, -0.608], [0.011, 12.381, -0.061], [-0.608, -0.061, 11.961]], "sites_fractional": [["O", 0.2096, 0.3514, 0.6058], ["Sr", 0.0383, 0.7412, 0.5719], ["O", 0.4073, 0.0265, 0.0844], ["O", 0.8587, 0.0026, 0.2675], ["Sr", 0.5441, 0.1453, 0.0072], ["Sr", 0.8873, 0.6964, 0.294], ["O", 0.3562, 0.3759, 0.3239], ["Sr", 0.4949, 0.485, 0.841], ["O", 0.3691, 0.1303, 0.6292], ["O", 0.6133, 0.3273, 0.7947], ["Sr", 0.3248, 0.2609, 0.4803], ["O", 0.7106, 0.469, 0.4969], ["Sr", 0.1513, 0.9876, 0.5181], ["O", 0.4011, 0.2952, 0.1112], ["O", 0.4296, 0.5263, 0.0319], ["Hf", 0.3748, 0.999, 0.2401], ["Sr", 0.8659, 0.659, 0.852], ["Sr", 0.6696, 0.9119, 0.1912], ["O", 0.4321, 0.7631, 0.7797], ["Sr", 0.214, 0.9894, 0.9974], ["O", 0.09, 0.5946, 0.2609], ["O", 0.1169, 0.3499, 0.3443], ["Sr", 0.2132, 0.1895, 0.731], ["Hf", 0.9713, 0.1871, 0.9131], ["O", 0.6698, 0.5758, 0.912], ["O", 0.5395, 0.0916, 0.7969], ["Sr", 0.2212, 0.7087, 0.8311], ["O", 0.2564, 0.5346, 0.4607], ["O", 0.972, 0.5254, 0.963], ["Sr", 0.2307, 0.2301, 0.2034], ["Sr", 0.5187, 0.2346, 0.2778], ["O", 0.7014, 0.0216, 0.0261], ["Hf", 0.2366, 0.5128, 0.6313], ["O", 0.7292, 0.1287, 0.5678], ["O", 0.5809, 0.7569, 0.0943], ["O", 0.5419, 0.0062, 0.3125], ["Sr", 0.0777, 0.6739, 0.0719], ["O", 0.2053, 0.4219, 0.1385], ["O", 0.5572, 0.4566, 0.2586], ["Sr", 0.7086, 0.006, 0.7403], ["Sr", 0.8566, 0.9273, 0.9782], ["Hf", 0.0667, 0.3382, 0.496], ["Hf", 0.3996, 0.7091, 0.6259], ["O", 0.2191, 0.512, 0.7992], ["O", 0.9009, 0.279, 0.0229], ["O", 0.9005, 0.3451, 0.4894], ["Sr", 0.8047, 0.9644, 0.447], ["O", 0.23, 0.6813, 0.6256], ["Sr", 0.3911, 0.9601, 0.7262], ["Sr", 0.7138, 0.3152, 0.6259], ["O", 0.1211, 0.2476, 0.8951], ["O", 0.6286, 0.911, 0.5712], ["O", 0.3549, 0.8463, 0.5461], ["Sr", 0.2697, 0.3788, 0.9529], ["O", 0.0288, 0.7311, 0.7749], ["O", 0.2178, 0.793, 0.0104], ["O", 0.6708, 0.2444, 0.1802], ["Sr", 0.9815, 0.4349, 0.1363], ["Hf", 0.409, 0.4494, 0.1766], ["O", 0.8246, 0.521, 0.2107], ["O", 0.9349, 0.7916, 0.1081], ["O", 0.3817, 0.2914, 0.8195], ["Hf", 0.4877, 0.2292, 0.726], ["O", 0.2109, 0.03, 0.1976], ["O", 0.0872, 0.1828, 0.5354], ["Sr", 0.2442, 0.7371, 0.3787], ["O", 0.0474, 0.4891, 0.5834], ["Hf", 0.8686, 0.5038, 0.5545], ["Sr", 0.6052, 0.7652, 0.9015], ["O", 0.7249, 0.8002, 0.3664], ["Sr", 0.5002, 0.4895, 0.4675], ["O", 0.3658, 0.8424, 0.2728], ["O", 0.2062, 0.9921, 0.7736], ["Sr", 0.647, 0.5767, 0.1134], ["Sr", 0.7156, 0.7383, 0.5835], ["O", 0.5253, 0.6747, 0.5358], ["Sr", 0.7455, 0.3883, 0.3119], ["O", 0.8771, 0.6504, 0.5014], ["Sr", 0.821, 0.1446, 0.1416], ["O", 0.3647, 0.1314, 0.3441], ["O", 0.3354, 0.5863, 0.247], ["O", 0.9023, 0.2846, 0.7792], ["O", 0.5155, 0.2862, 0.5649], ["O", 0.8958, 0.0663, 0.8124], ["Sr", 0.0296, 0.4414, 0.7968], ["Sr", 0.7833, 0.4039, 0.8953], ["Sr", 0.3873, 0.7259, 0.1112], ["Sr", 0.9185, 0.1465, 0.6267], ["O", 0.9749, 0.9489, 0.5884], ["Hf", 0.2112, 0.4891, 0.3008], ["Sr", 0.0328, 0.9391, 0.221], ["O", 0.4014, 0.5366, 0.6571], ["O", 0.7642, 0.8248, 0.8117], ["O", 0.0862, 0.8404, 0.3968], ["Sr", 0.5331, 0.8204, 0.4021], ["Sr", 0.5382, 0.0736, 0.5043], ["O", 0.0119, 0.0577, 0.0185], ["Sr", 0.0208, 0.9224, 0.7795], ["O", 0.8432, 0.5103, 0.7122]]}, "run_times": ["r²SCAN and HSE06 on the channel's crystal in our DFT code (4 atoms): 11 s on 16 vCPUs (Intel Xeon).", "melt, quench and vibrations of the glass with PET-MAD, 6 runs (99 atoms): 2,639 to 2,759 s each on 4 vCPUs (AMD EPYC).", "r²SCAN relaxation of the glass in our DFT code, 6 runs (99 atoms): 403 to 711 s each on 16 vCPUs (AMD EPYC).", "levels of the glass in our DFT code, once with HSE06 and twice with dielectric-dependent PBE0, 6 runs (99 atoms): 349 to 619 s each on 16 vCPUs (AMD EPYC).", "melt and quench of the insulator on the channel with PET-MAD, 10 runs (287 atoms): 746 to 2,207 s each on 16 vCPUs (AMD EPYC, Intel Xeon).", "r²SCAN relaxation of the stack in our DFT code, 10 runs (377 atoms): 591 to 1,157 s each on 16 vCPUs (AMD EPYC, Intel Xeon)."]}